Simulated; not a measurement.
{"subject": "A step of wet etching: the Ge–Ge bond of GeH₂(GeH₃)–GeH₃, attacked in water by HF₂⁻, with 1 further water molecule", "context": "The cluster is a free molecule that stands for one site of germanium, with no lattice to hold it. The etchant is met in buffered and dilute HF. Clusters and etchants are crossed systematically, so this needn't be a workable etch, and one step's rate isn't a film's etch rate.", "cluster_smiles": "[GeH3][GeH2:1][GeH3:2]", "etchant_smiles": "[F-:3].F", "numbered_atoms": "1 is the centre, 2 leaves it, and 3 or an atom like it attacks. Protons on N, O, S and halogens are free to move, so the names are of the starting forms.", "total_charge": -1, "method": {"search": "A learned potential (OrbMol-v2), with a correction for the solvent that we fitted to DFT, searched at random for the complexes, intermediates and saddles, with protons passing directly or by way of the other molecules. It kept only paths on which the named etchant breaks the named bond, though a water may bind the centre too, and which leave the cluster's other bonds whole. So an attack by another of the molecules, on another bond or on a capping group may be faster. Most of that search ran on a quicker network that we taught to copy the potential, which then refined the lowest. All structures are closed shells, so no path by way of radicals, or of the solid's own electrons and holes, was searched.", "structures_and_vibrations": "B3LYP-D4 in PySCF, in a C-PCM continuum of water with SMD's radii (but at least 2 Å for metals), then converged the lowest candidates, followed each saddle downhill to both its ends by relaxations in short steps, and gave the vibrations, by differences of its forces. Its basis is def2-SVP on H to F, and def2-TZVP on heavier atoms without the main groups' f functions, with diffuse functions on N, chalcogens and halogens. Every structure, vibration and energy here is from DFT or beyond. ", "energies": "Final energies are single points by PySCF, in the def2-TZVPD basis with density fitting, in SMD's continuum of water at 25 °C, with SMD18's radii for Br and I and at least 2 Å for each metal. Elements past Kr have def2's scalar-relativistic core potentials, and there is no other relativity, no spin–orbit coupling and no counterpoise correction. The second continuum is C-PCM, with 1.2 times the van der Waals radii (1.32 Å for H, and at least 2.4 Å for metals) and no surface tensions. The values in a vacuum are on the same structures. There most ions with two or more negative charges don't bind their last electrons, which only the basis holds in. CCSD(T) is a composite estimate of its basis limit in a vacuum, with ωB97M-V's solvation energy added: Hartree–Fock in quadruple zeta, MP2's correlation extrapolated from triple and quadruple zeta (both by PySCF), and Psi4's DLPNO-CCSD(T) less its local MP2 in triple zeta, with its normal cut-offs, but for a tight one on pairs and looser ones on triples. The bases are jun-cc-pV(n+d)Z for H, B to F and Al to Cl, cc-pwCVnZ for the d block, and aug-cc-pwCVnZ less its highest diffuse shell for the heavier p block, with core potentials from Cu on. The d block's outer cores and the heavier p block's d shells are correlated, and other cores are frozen. On 14 small reactions of ours, the local approximation was 0.014 eV (0.6% of their mean size) from canonical CCSD(T) on average, and at most 0.04 eV (3%), and bound every complex a little too weakly.", "charges_and_bond_orders": "Charges, Wiberg's bond orders (both in intrinsic atomic orbitals) and frontier levels are ωB97M-V's in SMD. Atoms are numbered by their lines in that point's own structure, and angles are in degrees.", "free_energies": "A free energy adds to each method's energy the zero-point and thermal terms of a rigid rotor and harmonic oscillator, with Grimme's free-rotor entropy for soft modes, at 1 mol/L. Each state is the lowest arrangement that was found for it, with no symmetry number or entropy of conformers, so values are for one bond. Changes of conformer and of hydrogen bonds, the moves of protons away from an intermediate's centre or within the reactants' and products' complexes, and a metal's uptake of water are all taken to be fast.", "barriers_and_rates": "The barrier is the largest rise in free energy along the path, from the separate reactants, their complex, or any intermediate that is reached before that rise's top. B3LYP-D4, with estimated thermal terms, judges which minima off the path are so reached. But where such a minimum seemed deep enough to raise the barrier, and its way in lay within about 30 kJ/mol of that top, ωB97M-V at 25 °C settles it for all methods. Every method's barrier is along the path that is lowest by ωB97M-V, which needn't be its own lowest. Rates are Eyring's, with no tunnelling or recrossing. The continuum is that of pure water at 25 °C at every temperature, which is a rough stand-in for a hot or concentrated bath, and its own entropy is counted in the energy. Bringing molecules together costs a gas's entropy here, so a barrier from the separate reactants probably grows too fast with temperature, by roughly 15 kJ/mol in 100 K, and these rates give no reliable activation energy."}, "known_errors": "These calculations missed their check against measurements, in every method. On 31 measured rates of molecules in water, ωB97M-V's barriers are 13 kJ/mol (17%) off on average, which is over a hundredfold in rate. It orders 49 of 53 clearly different pairs of molecules' rates rightly, but its differences are about as far off as the measured ones are large. Against 19 etch rates of Si, Ge and their compounds, each taken as one site's barrier, it's 27 kJ/mol (30%) off, and orders only 16 of 21 clear pairs rightly, so it doesn't predict selectivities. Its 22 activation energies are 30 kJ/mol (51%) too low on average. No molecule tested an oxidation, fluoride's attack on Si, or any bond of Si or Ge but Si–O, and nothing tested HfO₂, ZrO₂, a low-k film or any III–V compound but AlN. For bonds of Ge, ωB97M-V rightly makes SiGe slower than Si in TMAH, but with a barrier 40 kJ/mol (46%) too high. That of Ge in H₂O₂ is 57 (83%) too high, which wrongly makes it slower than Si there, though it really etches far faster. The continuum alone hydrates a small ion too weakly, so with few waters the separate reactants lie too high, by tens of kJ/mol where there are none, and the levels above them are too low. The barrier can still be much higher, with so little water to carry a proton or hydrate the group that leaves. In our own tests, three new searches in place of the one, with an earlier and less thorough way of following them up, moved 102 barriers by 4 kJ/mol (6%) on average, 13 of them by over 10, and by at most 26. Converging and vibrating the structures again in a triple-zeta basis on every atom moved 21 smaller cases' barriers by 1.2 kJ/mol (1.4%) on average, and by at most 4. The forces leave out the grid's response. Adding it, on a finer grid, moved 34 structures' free energies by 0.3 kJ/mol on average (0.4% of a typical barrier), and by at most 3.", "separate_reactants": {"about": "The zero of every level is the cluster alone at 1 mol/L, and the etchant together with its waters at 1 mol/L, each in the continuum.", "cluster": {"centre": "Ge2", "centre's_charge": 0.15, "centre's_neighbours": [{"atoms": "Ge2–Ge3", "group": "GeH₃, which leaves", "length_ang": 2.437, "bond_order": 0.99, "charge": 0.28}, {"atoms": "Ge2–Ge1", "group": "GeH₃", "length_ang": 2.437, "bond_order": 0.99, "charge": 0.28, "angle_from_the_leaving_atom": 111}, {"atoms": "Ge2–H7", "group": "H", "length_ang": 1.546, "bond_order": 0.97, "charge": -0.08, "angle_from_the_leaving_atom": 110}, {"atoms": "Ge2–H8", "group": "H", "length_ang": 1.546, "bond_order": 0.97, "charge": -0.08, "angle_from_the_leaving_atom": 110}], "highest_filled_eV": -9.348, "lowest_empty_eV": 1.337}, "etchant_with_its_waters": {"molecules": "HF₂⁻ + H₂O", "highest_filled_eV": -11.22, "imaginary_modes_counted_as_real_per_cm": ["16i"]}}, "mechanism": "direct: no adduct of the new group was found to lie on the path", "lowest_path_found": [{"point": "the reactants' complex", "molecules": "Ge₃H₈ + HF₂⁻ + H₂O", "free_energy_at_25_C_kJ_per_mol": {"ωB97M-V": 31.1, "PBE0-D3(BJ)": 32.0, "r²SCAN-D4": 30.2, "LC-ωPBE-D3(BJ)": 31.7, "ωB97M-V in C-PCM": 39.1}, "energy_without_thermal_terms_by_ωB97M-V_kJ_per_mol": -15.8, "centre": "Ge2", "centre's_charge": 0.14, "centre's_neighbours": [{"atoms": "Ge2–Ge3", "group": "GeH₃, which leaves", "length_ang": 2.436, "bond_order": 1.0, "charge": 0.27}, {"atoms": "Ge2–Ge1", "group": "GeH₃", "length_ang": 2.435, "bond_order": 1.0, "charge": 0.27, "angle_from_the_leaving_atom": 110}, {"atoms": "Ge2–H10", "group": "H", "length_ang": 1.544, "bond_order": 0.97, "charge": -0.08, "angle_from_the_leaving_atom": 110}, {"atoms": "Ge2–H11", "group": "H", "length_ang": 1.546, "bond_order": 0.97, "charge": -0.07, "angle_from_the_leaving_atom": 109}]}, {"point": "saddle 1", "what": "Between the two ends of its descents, Ge2–F4 forms, Ge2–F5 forms, Ge2–Ge3 breaks and H15 moves from F5 to Ge3.", "unstable_mode_per_cm": "49i", "that_mode_mostly_changes": ["Ge2–F5"], "free_energy_at_25_C_kJ_per_mol": {"ωB97M-V": 141.0, "PBE0-D3(BJ)": 151.4, "r²SCAN-D4": 143.8, "LC-ωPBE-D3(BJ)": 160.3, "ωB97M-V in C-PCM": 147.6}, "energy_without_thermal_terms_by_ωB97M-V_kJ_per_mol": 100.1, "centre": "Ge2", "centre's_charge": 0.73, "centre's_neighbours": [{"atoms": "Ge2–Ge3", "group": "GeH₃, which leaves", "length_ang": 3.918, "bond_order": 0, "charge": -0.28}, {"atoms": "Ge2–Ge1", "group": "GeH₃", "length_ang": 2.438, "bond_order": 0.97, "charge": 0.27, "angle_from_the_leaving_atom": 78}, {"atoms": "Ge2–F4", "group": "F", "length_ang": 1.843, "bond_order": 0.55, "charge": -0.59, "hydrogen_bonds_accepted": 1, "angle_from_the_leaving_atom": 147}, {"atoms": "Ge2–F5", "group": "FH", "length_ang": 3.397, "bond_order": 0, "charge": -0.6, "hydrogen_bonds_accepted": 0, "angle_from_the_leaving_atom": 49}, {"atoms": "Ge2–H10", "group": "H", "length_ang": 1.536, "bond_order": 0.94, "charge": -0.09, "angle_from_the_leaving_atom": 53}, {"atoms": "Ge2–H11", "group": "H", "length_ang": 1.537, "bond_order": 0.94, "charge": -0.09, "angle_from_the_leaving_atom": 107}], "other_changing_bonds": [{"atoms": "Ge3–H15", "length_ang": 2.03, "bond_order": 0.36}, {"atoms": "F5–H15", "length_ang": 1.037, "bond_order": 0.52}]}, {"point": "the products' complex", "molecules": "Ge₂H₅F₂⁻ + GeH₄ + H₂O", "free_energy_at_25_C_kJ_per_mol": {"ωB97M-V": 35.7, "PBE0-D3(BJ)": 58.4, "r²SCAN-D4": 43.5, "LC-ωPBE-D3(BJ)": 46.4, "ωB97M-V in C-PCM": 40.7}, "energy_without_thermal_terms_by_ωB97M-V_kJ_per_mol": -11.4, "centre": "Ge2", "centre's_charge": 0.77, "centre's_neighbours": [{"atoms": "Ge2–Ge3", "group": "GeH₄, which leaves", "length_ang": 4.248, "bond_order": 0, "charge": 0.39}, {"atoms": "Ge2–Ge1", "group": "GeH₃", "length_ang": 2.43, "bond_order": 0.96, "charge": 0.23}, {"atoms": "Ge2–F4", "group": "F", "length_ang": 1.946, "bond_order": 0.41, "charge": -0.71, "hydrogen_bonds_accepted": 0}, {"atoms": "Ge2–F5", "group": "F", "length_ang": 2.063, "bond_order": 0.31, "charge": -0.69, "hydrogen_bonds_accepted": 1}, {"atoms": "Ge2–H10", "group": "H", "length_ang": 1.539, "bond_order": 0.93, "charge": -0.12}, {"atoms": "Ge2–H11", "group": "H", "length_ang": 1.537, "bond_order": 0.93, "charge": -0.12}]}], "barrier": {"at_25_C_kJ_per_mol": {"ωB97M-V": 141.0, "PBE0-D3(BJ)": 151.4, "r²SCAN-D4": 143.8, "LC-ωPBE-D3(BJ)": 160.3, "ωB97M-V in C-PCM": 147.6}, "range_over_the_methods_kJ_per_mol": 19.3, "that_range_as_percent_of_ωB97M-V's_barrier": 14, "by_ωB97M-V_it_runs": "from the separate reactants to saddle 1", "its_parts_by_ωB97M-V_kJ_per_mol": {"energy_in_a_vacuum": 38.2, "the_continuum": 61.9, "zero_point_energy": -2.7, "thermal_enthalpy": 3.9, "minus_T_times_entropy": 39.7}, "the_same_rise_by_the_structures'_B3LYP-D4_kJ_per_mol": 157.1}, "rates": [{"celsius": 25, "barrier_by_ωB97M-V_kJ_per_mol": 141.0, "log10_of_the_rate_per_second_with_1_mol_per_L_of_etchant": {"ωB97M-V": -11.9, "PBE0-D3(BJ)": -13.7, "r²SCAN-D4": -12.4, "LC-ωPBE-D3(BJ)": -15.3, "ωB97M-V in C-PCM": -13.1}, "log10_of_the_dilute_rate_constant_from_the_separate_reactants_by_ωB97M-V_L_per_mol_s": -11.9}, {"celsius": 80, "barrier_by_ωB97M-V_kJ_per_mol": 148.8, "log10_of_the_rate_per_second_with_1_mol_per_L_of_etchant": {"ωB97M-V": -9.1, "PBE0-D3(BJ)": -10.7, "r²SCAN-D4": -9.6, "LC-ωPBE-D3(BJ)": -12.0, "ωB97M-V in C-PCM": -10.1}}], "net_reaction": {"about": "That bond's reaction with the neutral reagent, between separate molecules in the continuum with no explicit water, each at 1 mol/L but for water, which is pure. Against eight measured equilibria, ωB97M-V's net reactions are 28 kJ/mol (109%) too favourable for the four in which HF replaces a borate's OH, and 6 (47%) off on average for the rest. Against the NBS tables (Wagman et al., J. Phys. Chem. Ref. Data 11, Suppl. 2, 1982), ωB97M-V in SMD hydrates a lone HF 14 kJ/mol (43%) too weakly, and a water 4 kJ/mol (16%) too strongly, which by itself makes the side with HF too high.", "smiles": "F + [GeH3][GeH2][GeH3] >> [F][GeH2][GeH3] + [GeH4]", "free_energy_at_25_C_kJ_per_mol": {"ωB97M-V": -25.9, "PBE0-D3(BJ)": -11.1, "r²SCAN-D4": -23.6, "LC-ωPBE-D3(BJ)": -20.6, "CCSD(T)": -14.6, "ωB97M-V in C-PCM": -20.6}, "energy_without_thermal_terms_by_ωB97M-V_kJ_per_mol": -13.9}, "other_saddles_or_held_points": {"about": "These are the structures' own B3LYP-D4 energies, with no thermal terms, above the reactants' complex. None is on the paths above.", "list": [{"between": ["the reactants' complex", "an intermediate with the bond broken and a new group on the centre"], "is_a_saddle": false, "energy_kJ_per_mol": 129.5, "changing_bonds_ang": ["Ge–Ge 4.00"]}, {"between": ["an intermediate with the bond broken and a new group on the centre", "a side reaction's product"], "is_a_saddle": true, "energy_kJ_per_mol": 139.1, "changing_bonds_ang": ["Ge–F 2.17", "Ge–H 1.86", "O–H 1.24"]}, {"between": ["the reactants' complex", "an intermediate with the bond broken and a new group on the centre"], "is_a_saddle": true, "energy_kJ_per_mol": 143.3, "changing_bonds_ang": ["Ge–Ge 4.00", "Ge–F 1.87", "Ge–O 3.41", "F–H 0.96"]}]}, "starts_in_the_search": 9570, "series": ["Ge–GeH₃, with H or GeH₃ on the centre, in which what changes is the number of GeH₃ groups on the centre", "Ge(GeH₃)–GeH₃, with H or OH on the centre, in which what changes is the number of OH groups on the centre", "Ge(GeH₃)–GeH₃, with H or F on the centre, in which what changes is the number of F groups on the centre", "MH₂ with two M′H₃ groups, one of which leaves, in which what changes is the elements M and M′", "GeH₂(GeH₃)–GeH₃ with each etchant"], "structures_ang": {"the separate cluster": ["Ge 0.078 -1.775 1.013", "Ge -0.942 0.286 0.205", "Ge 0.616 1.564 -1.163", "H 1.325 -1.458 1.865", "H -0.905 -2.591 1.881", "H 0.518 -2.656 -0.175", "H -2.202 -0.053 -0.624", "H -1.400 1.145 1.406", "H -0.028 2.865 -1.689", "H 1.074 0.728 -2.376", "H 1.867 1.945 -0.344"], "the reactants' complex": ["Ge 2.014 1.646 1.222", "Ge -0.215 0.707 1.508", "Ge -0.238 -1.641 0.860", "F -2.140 -0.212 -2.009", "F -2.462 -2.448 -2.441", "O 0.237 0.855 -2.392", "H 2.497 1.450 -0.231", "H 2.046 3.157 1.539", "H 3.019 0.938 2.156", "H -1.232 1.509 0.668", "H -0.639 0.835 2.990", "H -1.670 -2.214 0.835", "H 0.589 -2.465 1.871", "H 0.390 -1.832 -0.534", "H -2.310 -1.410 -2.236", "H 0.759 0.688 -1.594", "H -0.645 0.437 -2.213"], "saddle 1": ["Ge -1.026 1.119 -0.233", "Ge -0.445 -1.247 -0.168", "Ge 2.541 0.386 1.773", "F -1.080 -1.890 -1.774", "F 0.043 -0.734 3.155", "O -2.323 -0.164 -3.557", "H -0.909 1.735 1.169", "H -2.480 1.232 -0.731", "H -0.090 1.846 -1.213", "H 1.038 -1.634 -0.263", "H -1.215 -2.129 0.828", "H 3.677 -0.597 1.262", "H 2.401 1.235 0.442", "H 3.484 1.396 2.556", "H 0.886 -0.355 2.685", "H -1.889 -0.775 -2.928", "H -2.613 0.576 -3.002"], "the products' complex": ["Ge -1.274 0.231 1.657", "Ge -1.758 0.186 -0.724", "Ge 2.367 1.132 -0.358", "F -1.880 2.120 -0.903", "F -1.652 -1.870 -0.591", "O 0.824 -2.741 -0.489", "H -2.432 -0.428 2.440", "H -1.093 1.667 2.197", "H 0.008 -0.567 1.969", "H -3.203 0.006 -1.221", "H -0.633 0.112 -1.768", "H 1.200 1.938 0.234", "H 3.685 1.900 -0.148", "H 2.462 -0.229 0.354", "H -0.110 -2.406 -0.521", "H 2.137 0.910 -1.863", "H 1.352 -1.961 -0.264"]}, "run_times": ["search by a learned potential (OrbMol-v2) plus a model of solvation, 2 runs (11 to 17 atoms): 83 to 1,230 s each on 16 vCPUs (AMD EPYC).", "convergence of saddles, with the descents to their ends, by B3LYP-D4 in C-PCM water, in PySCF, 7 runs (17 atoms): 275 to 2,361 s each on 8 vCPUs (AMD EPYC, Intel Xeon).", "relaxation of the lowest candidates by B3LYP-D4 in C-PCM water, in PySCF, 2 runs (17 atoms): 273 to 289 s each on 8 vCPUs (AMD EPYC, Intel Xeon).", "vibrations by B3LYP-D4 in C-PCM water, in PySCF, 3 runs (17 atoms): 261 to 274 s each on 16 vCPUs (AMD EPYC, Intel Xeon).", "def2-TZVPD single points in PySCF, in four functionals in SMD water, and in ωB97M-V also in C-PCM and a vacuum, 10 runs (2 to 17 atoms): 11 to 492 s each on 4 vCPUs (AMD EPYC, Intel Xeon).", "relaxation of the lowest candidates by B3LYP-D4 in C-PCM water, in PySCF, 5 runs (2 to 11 atoms): 12 to 71 s each on 4 vCPUs (AMD EPYC).", "vibrations by B3LYP-D4 in C-PCM water, in PySCF, 5 runs (2 to 11 atoms): 7 to 227 s each on 4 vCPUs (AMD EPYC).", "search by a learned potential (OrbMol-v2) plus a model of solvation, 4 runs (2 to 8 atoms): 11 to 308 s each on 4 vCPUs (AMD EPYC)."]}